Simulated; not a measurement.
{"step": "CH2CCHCCH2* → CH2CCHCCH* + H*", "face": "NiSi(111)", "about": "Part of a network of reactions for the thermal atomic layer deposition of NiSi on itself. The slab was cut from the crystal at rev-vdW-DF2's lattice (a = 5.156, b = 3.364, c = 5.600 Å), and is 8.2 Å thick, with its lowest 57% of atoms held and Ni and Si outermost. In rev-vdW-DF2 it had the lowest surface energy, by only 1 to 3%, of 39 endings of 9 low-index faces that aren't polar, each in its smallest cell, at chemical potentials midway between those of the film's equilibria with its two neighbouring solids. In rev-vdW-DF2's tests of this slab with Cl, CO and an adatom, a finer k-mesh than the energies' moved an energy of adsorption by up to 0.01 eV (0.8%), a wider cell (where the site was the same) by 0.009 eV (0.7%), and more held layers by 0.03 eV (2.3%), where the percentages are of those energies' mean size.", "method": "Plane-wave PAW DFT in our DFT code. rev-vdW-DF2 made the structures and vibrations, from starts that learned potentials proposed, and r²SCAN+rVV10, optB88-vdW and RPBE are single points on those structures. optB88-vdW is close kin to rev-vdW-DF2, so their agreement shows little, and RPBE has no dispersion, so it binds large fragments too weakly. A star marks what is adsorbed. Each fragment is alone in its cell on a clean face, where a film that grows is crowded and rough. Energies are electronic, with no zero-point energy unless they say so. The slab is Ni42Si48, with its lowest 51 atoms held, in a cell of 1.16 nm² by 25 Å, with a dipole correction. Its k-mesh is 2×2 shifted for structures and 3×3 shifted for energies, which are extrapolated from a Gaussian smearing of 0.2 eV. Each energy had a search for lower electronic states. rev-vdW-DF2's also tested for a magnet, and the other methods have spin only where it found one. Wavenumbers are with the slab held still, so by the reduced mass the stretch of a bond to one of its atoms is too low, by up to about half where that atom is much the lighter. Reactants and products are each at their lowest found, and apart, from runs that aren't among those timed here. Atoms count as bonded within 1.22 times the sum of their covalent radii plus 0.1 Å, and hollows of different stacking aren't told apart.", "search": "The learned potential PET-MAD began 18 scans and 40 guesses with the bonds half made, and refined the lowest, which it also tried at 24 other places. Another learned potential climbed from 32 copies of the lowest tops. DFT tried 2 of the lowest paths, and a lower one may exist. Moves between sites and conformers are taken to be faster than the step. One calculator jumped between all these structures, which is the likely cause of any warning on its trajectory's energy.", "known_errors": ["Against 15 barriers of small molecules on Ru, Rh, Ir and NiAl, derived from measurements (three are those of functionals that match molecular beams, one of them RPBE), the mean absolute error was 0.41 eV (46% of the mean size) in rev-vdW-DF2, 0.50 (55%) in r²SCAN+rVV10, 0.35 (39%) in optB88-vdW and 0.16 (18%) in RPBE. On average rev-vdW-DF2 put the 7 from the gas 0.56 eV (77%) too low, the 5 splittings on the surface 0.29 eV (31%) too low and the 3 recombinations 0.28 eV (22%) too high. In rev-vdW-DF2, 29 differences between them of over 0.2 eV (0.87 on average) were 58% off, and 86% had the right sign. So rev-vdW-DF2 missed our pass mark (0.2 eV and 25%, with differences under 50% off and 85% right in sign). RPBE met it. Trends between faces are barely tested. No measured case had a halogen, a precursor or a large ligand, or was on Mo or a silicide.", "A random 162 steps were searched again on PET-MAD alone, about three times as hard and from another seed. In rev-vdW-DF2 its top was over 0.1 eV lower (about 14% of a typical barrier) in 24, and that much higher in 11. Only 10 of the lower ones were converged saddles that lead to the products, and those were at most 0.5 eV lower.", "As a test of the program alone, VASP made r²SCAN+rVV10 single points on the same structures for 1099 steps of smaller fragments without spin. Its barriers differed from our DFT code's by a mean 0.004 eV (0.6% of their mean size), and by at most 0.03."], "outcome": "The top is a saddle that was converged on DFT's forces, with a negative curvature along its mode. DFT relaxations from its two sides gave the structures before and after it. Those could stop at 0.05 eV/Å, so either may be a shelf and no true minimum.", "top_above_the_reactants_eV": {"rev-vdW-DF2": 1.27, "r²SCAN+rVV10": 1.29, "optB88-vdW": 1.28, "RPBE": 1.38, "range": "0.11 eV, 8% of their mean size (0.02 eV without RPBE)"}, "reaction_energy_eV": {"rev-vdW-DF2": -0.17, "r²SCAN+rVV10": -0.23, "optB88-vdW": -0.24, "RPBE": -0.19, "range": "0.07 eV, 34% of their mean size (0.07 eV without RPBE)", "signs": "agree"}, "rates": {"about": "By transition-state theory, at kT/h over the highest in free energy of the top and the two sides, with no tunnelling, diffusion or count of equivalent paths. Where two fragments meet, a constant is per site, and is to be multiplied by both coverages. The adsorbate's atoms vibrate harmonically on a rigid slab, with imaginary modes and those under 50 cm⁻¹ raised to that, which understates the entropy of what is loosely bound.", "°C": [200, 300, 400], "forward": {"rev-vdW-DF2_zero_point_change_to_the_top_eV": -0.12, "rev-vdW-DF2_prefactor_over_the_top_at_300_°C_per_s": "5.4e+12", "log10_rate_constant_per_s": {"rev-vdW-DF2": [0.5, 2.7, 4.2], "r²SCAN+rVV10": [0.3, 2.5, 4.0], "optB88-vdW": [0.3, 2.5, 4.1], "RPBE": [-0.7, 1.7, 3.4], "range": [1.2, 1.0, 0.8], "range_without_RPBE": [0.2, 0.2, 0.2]}}, "backward": {"rev-vdW-DF2_zero_point_change_to_the_top_eV": -0.03, "rev-vdW-DF2_prefactor_over_the_top_at_300_°C_per_s": "1.8e+12", "log10_rate_constant_per_s": {"rev-vdW-DF2": [-2.7, -0.1, 1.7], "r²SCAN+rVV10": [-3.6, -0.8, 1.1], "optB88-vdW": [-3.6, -0.8, 1.1], "RPBE": [-4.1, -1.2, 0.8], "range": [1.4, 1.1, 0.9], "range_without_RPBE": [0.9, 0.7, 0.6]}}}, "in_rev-vdW-DF2": {"apart": {"CH2CCHCCH2*": "C to 1 Si (×2); C to 1 Ni and 1 Si; C to 2 Si", "CH2CCHCCH*": "C to 2 Si; C to 1 Ni and 1 Si; C to 1 Ni; C to 1 Si", "H*": "H to 1 Si"}, "along_the_path": {"before": {"eV_against_the_top_on_the_structures_mesh": -1.02, "parting_C8–H9_Å": 1.11, "bonded": "C to 1 Si (×2); C to 1 Ni and 1 Si (×2); C to 1 Ni"}, "top": {"eV_against_the_top_on_the_structures_mesh": 0.0, "parting_C8–H9_Å": 1.66, "bonded": "C to 1 Si (×2); C to 1 Ni and 1 Si (×2); C to 1 Ni; H to 1 Si"}, "after": {"eV_against_the_top_on_the_structures_mesh": -0.31, "parting_C8–H9_Å": 2.59, "bonded": "C to 1 Si (×2); C to 1 Ni and 1 Si (×2); C to 1 Ni; H to 1 Si"}}, "at_the_top": {"bonds_to_the_slab_Å": {"C1–Si(s)": [1.96], "C4–Si(s)": [1.89], "C4–Ni(s)": [2.17], "C5–Ni(s)": [2.14], "C7–Si(s)": [1.92], "C7–Ni(s)": [2.18], "C8–Si(s)": [1.88], "H9–Si(s)": [1.6]}, "own_bonds_Å": {"C1–C4": 1.51, "C4–C5": 1.42, "C5–C7": 1.43, "C7–C8": 1.42}, "bader_charge_e": -3.04, "bader_charges_e": {"C1": -0.55, "C4": -0.73, "C5": -0.08, "C7": -0.7, "C8": -0.72}, "work_function_eV": {"clean": 4.92, "with_it": 4.44}, "d_band_centre_of_the_bonded_atoms_when_clean_eV": -1.9, "largest_move_of_a_slab_atom_Å": 1.0, "wavenumbers_cm-1": "883i 209 249 296 328 381 422 447 507 555 572 660 732 744 797 866 966 1024 1060 1091 1153 1235 1289 1386 1393 1536 2957 2987 2992 3023", "structure_Å": "C1 0.00 0.00 1.70; H2 0.48 0.55 2.52; H3 -1.06 -0.18 1.92; C4 0.78 -1.23 1.31; C5 2.17 -1.23 1.60; H6 2.54 -0.49 2.32; C7 3.14 -2.01 0.89; C8 4.52 -1.78 1.11; H9 4.65 -0.13 0.95; H10 4.89 -1.61 2.13; Si(s) 0.23 0.88 -0.04; Ni(s) 1.93 -0.82 -0.49; Si(s) 0.22 -2.42 -0.04; Si(s) 2.72 -3.34 -0.42; Si(s) 5.72 -2.26 -0.26; Si(s) 4.38 0.67 -0.41"}}, "notes_on_the_results": {"doubts": ["The top moves an atom of the slab by 1.0 Å, so it doesn't simply lie on the face as that was cut."]}, "run_times": ["a search for a fragment's poses with the learned potential PET-MAD (100 atoms): 655 s on 16 vCPUs (AMD EPYC).", "a search for a step's saddles with the learned potential PET-MAD (100 atoms): 827 s on 16 vCPUs (AMD EPYC).", "rev-vdW-DF2 search for a saddle and its ends in our DFT code, with the learned potential PET-MAD choosing the steps (100 atoms): 717 s on 16 vCPUs (Intel Xeon).", "rev-vdW-DF2 relaxation of a slab in our DFT code (90 atoms): 40 s on 16 vCPUs (AMD EPYC).", "rev-vdW-DF2 single point on a slab in our DFT code, with a search for lower electronic states, 3 runs (90 to 100 atoms): 27 to 265 s each on 16 vCPUs (AMD EPYC).", "r²SCAN+rVV10 single point on a slab in our DFT code, with a search for lower electronic states, 2 runs (90 to 100 atoms): 119 to 126 s each on 16 vCPUs (AMD EPYC).", "optB88-vdW single point on a slab in our DFT code, with a search for lower electronic states, 2 runs (90 to 100 atoms): 44 to 52 s each on 16 vCPUs (AMD EPYC).", "RPBE single point on a slab in our DFT code, with a search for lower electronic states, 2 runs (90 to 100 atoms): 29 to 58 s each on 16 vCPUs (AMD EPYC).", "searches for saddles and their ends with a learned potential, and not DFT (100 atoms): 20 s on one shared H100.", "rev-vdW-DF2 force constants of an adsorbate by finite differences in our DFT code, 2 runs (100 atoms): 530 to 624 s each on 16 vCPUs (AMD EPYC)."]}